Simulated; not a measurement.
{"formula": "Tl3Sc2CrSe6", "space_group": "C2/m", "property": "relaxed structure and formation energy", "method": {"name": "r²SCAN+rVV10", "program": "our DFT code"}, "notes": ["A learned potential took the relaxation's first steps, and DFT finished it. No distortion of lower symmetry was looked for, except any that an order of spins or orbitals brings, so the crystal may be unstable against one.", "The values with spin–orbit coupling rest on a further run, with no atom moved and the spins started along c. All the others leave it out. In our tests on six compounds, our DFT code and VASP differed by 0.01 eV per atom on average in the coupling's effect on the formation energy.", "The hull is built from a list of measured and predicted phases of these elements, in the same method. Most of those were relaxed by a learned potential and then loosely by DFT, which in a few left the potential's cell as it was.", "In our tests the cohesive energies of 22 transition metals missed by 0.4 eV per atom on average, and a compound carries its elements' errors in proportion.", "Without spin–orbit coupling, which lowers free atoms of Tl, Pb, Bi and Po, the cohesive energy is too high.", "A label such as Tl1 counts that element's sites, in the structure's order.", "Our list of phases has no other structure of this formula, so none was compared.", "Its gap is called direct or indirect in the zone of the magnetic cell, which is twice as large as the crystal's primitive cell and folds its bands.", "r²SCAN+rVV10 can choose the wrong magnetic order, or give one to a crystal that really has none."], "caution": "Some of these results are doubtful; see the notes after them.", "values": {"formation_energy_eV_per_atom": -1.191, "energy_above_hull_meV_per_atom": 20, "cohesive_energy_eV_per_atom": 4.14, "band_gap_eV": 0.29, "gap_is_direct": false, "least_direct_gap_eV": 0.51, "density_g_per_cm3": 6.86, "volume_Å3_per_atom": 24.8, "magnetic_order": "antiferromagnetic", "kind_of_order_is_decided_in_this_method": true, "net_moment_μB_per_formula_unit": 0.0, "formation_energy_with_spin_orbit_eV_per_atom": -1.155, "band_gap_with_spin_orbit_eV": 0.2, "dimensions_of_bonding": 3, "is_polar": false, "nearest_neighbours_Å": {"Cr–Se": 2.58, "Sc–Se": 2.7, "Tl–Se": 3.23}, "neighbours": {"Tl1": "6 Se (4 at 3.23 and 2 at 3.29 Å) and 6 Tl (2 at 3.80 and 4 at 3.91 Å)", "Tl2": "6 Se (2 at 3.23, 2 at 3.24 and 2 at 3.28 Å) and 6 Tl (3 at 3.80, 2 at 3.91 and 1 at 4.02 Å)", "Sc": "6 Se (2 at 2.70, 2 at 2.71 and 2 at 2.73 Å) [ScSe₆ octahedron, angles 83 to 94°]", "Cr": "6 Se (4 at 2.58 and 2 at 2.61 Å) [CrSe₆ octahedron]", "Se1": "1 Cr at 2.61 Å, 2 Sc at 2.73 Å and 3 Tl (2 at 3.24 and 1 at 3.29 Å)", "Se2": "1 Cr at 2.58 Å, 2 Sc at 2.70 and 2.71 Å and 3 Tl (2 at 3.23 and 1 at 3.28 Å)"}, "shortest_distances_of_other_pairs_Å": {"Sc–Sc": 3.87, "Sc–Cr": 3.87}, "lowest_mixture_of_other_formulas": [{"formula": "TlScSe2", "space_group": "R-3m", "share_of_atoms": 0.667, "formation_energy_eV_per_atom": -1.457, "structure_is_from": "the Materials Project"}, {"formula": "TlCrSe2", "space_group": "P-3m1", "share_of_atoms": 0.333, "formation_energy_eV_per_atom": -0.72, "structure_is_by_analogy": true}], "energy_above_that_mixture_meV_per_atom": 20}, "structure": {"cell": {"a": 6.704, "b": 11.615, "c": 7.963, "beta": 106.25}, "sites": [["Tl", "2a", 0, 0, 0], ["Tl", "4g", 0, 0.327, 0], ["Sc", "4h", 0, 0.1664, 0.5], ["Cr", "2d", 0, 0.5, 0.5], ["Se", "4i", 0.2455, 0, 0.6954], ["Se", "8j", 0.2227, 0.3404, 0.6894]], "relaxed_in": "r²SCAN+rVV10", "before_relaxation": {"source": "a calculated one from the Alexandria database", "space_group": "C2/m", "cell": {"a": 6.771, "b": 11.737, "c": 8.032, "beta": 106.34}, "sites": [["Tl", "2a", 0, 0, 0], ["Tl", "4g", 0, 0.3269, 0], ["Sc", "4h", 0, 0.1663, 0.5], ["Cr", "2d", 0, 0.5, 0.5], ["Se", "4i", 0.2461, 0, 0.6942], ["Se", "8j", 0.2217, 0.3408, 0.688]]}}, "notes_on_the_results": {"notes": ["Through its 6 Se, each Tl shares edges with 6 Tl, 4 Sc and 2 Cr, and corners with 4 Sc and 2 Cr. Through its 6 Se, Sc shares edges with 6 Tl, 3 Sc and 3 Cr, and corners with 6 Tl. Through its 6 Se, Cr shares edges with 6 Tl and 6 Sc, and corners with 6 Tl.", "The formation energy is relative to hcp Tl, hcp Sc (ferromagnetic in r²SCAN+rVV10, unlike the real metal; the moments lower that metal by about 40 meV per Sc atom), antiferromagnetic bcc Cr and trigonal Se.", "Spin–orbit coupling changes the gap by at most a third, and on average narrows the direct gaps by under a third of the least one, so the bands are taken not to be inverted by it. Its band edges weren't searched for again with spin–orbit coupling, so its gap with that may be too wide.", "Calculated moments can open a gap as narrow as this crystal's in one that is really a metal, as r²SCAN's do in TaSe₂, though a real gap may also be wider."], "on_the_method": {"known_error": "On compounds with a large volume per atom in our tests, it missed measured formation enthalpies by 0.06 eV per atom and volumes by 1.7% on average. Its competing phases and elements may have used any of our builds. Put on one zero, their energies agreed within 0.13 meV per atom in nine of ten, but about one magnetic run in fifty ended in another state."}}, "run_times": {"relaxation_and_ground_state": ["The learned potential PET-OMat, first guess at the structure, which DFT may not use (12 atoms): 10 s on 4 vCPUs (AMD EPYC).", "Our DFT code, r²SCAN+rVV10 single point (12 atoms, 40 k-points, spin-polarised): 29 s on 4 vCPUs (Intel Xeon).", "Our DFT code, r²SCAN+rVV10 single point, 11 runs: from 9 s (12 atoms, 108 k-points, spin-polarised, light settings) to 60 s (24 atoms, 72 k-points, spin-polarised, light settings) on 16 vCPUs (Intel Xeon), summing to 4.2 min.", "Our DFT code, r²SCAN+rVV10 relaxation, 4 runs (spin-polarised): from 30 s (12 atoms, 80 k-points, 6 steps) to 62 s (12 atoms, 360 k-points, 2 steps) on 16 vCPUs (Intel Xeon), summing to 3.0 min.", "Our DFT code, r²SCAN+rVV10 single point with band energies, 3 runs (24 atoms, spin-polarised): from 31 s (30 k-points, bands at 11 k-points) to 2.3 min (180 k-points, bands at 78 k-points) on 16 vCPUs (Intel Xeon), summing to 4.2 min.", "Our DFT code, r²SCAN+rVV10+SOC single point with band energies (24 atoms, 30 k-points, bands at 11 k-points): 1.9 min on 16 vCPUs (Intel Xeon).", "Together these used 3.6 vCPU-hours."]}}